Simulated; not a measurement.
{"formula": "Li2TaNbOs2Si2", "space_group": "P-4m2", "property": "spin–orbit splittings at the band edges", "method": {"name": "r²SCAN with spin–orbit coupling", "program": "dft", "known_error": "In our tests on 11 semiconductors with no atom heavier than tellurium, r²SCAN's split-off energies were typically 5% under the measured ones (in Carrier and Wei, arXiv:cond-mat/0403409), while its gaps are usually too narrow, and its spin splittings have had only one test against measurement (Sakano et al., arXiv:1205.3005)."}, "notes": ["The bands, and so the gap, were made self-consistent with spin–orbit coupling, with no atom moved.", "The remaining notes are on the crystal's structure and ground state.", "In an intermetallic compound, boride, carbide or silicide of a transition metal, the gap in r²SCAN can be too wide as well as too narrow."], "caution": "Some of these results are doubtful; see the notes after them.", "structure": {"cell": {"a": 4.274, "c": 6.043}, "sites": [["Li", "2g", 0, 0.5, 0.251], ["Ta", "1a", 0, 0, 0], ["Nb", "1c", 0.5, 0.5, 0.5], ["Os", "2g", 0, 0.5, 0.7506], ["Si", "1b", 0.5, 0.5, 0], ["Si", "1d", 0, 0, 0.5]], "relaxed_in": "r²SCAN", "starting_structure": "a calculated one from the Open Quantum Materials Database"}, "values": {"r²SCAN_gap_without_the_coupling_eV": 0.39, "r²SCAN_gap_with_the_coupling_eV": 0.35, "valence_top_at": "R", "conduction_bottom_at": "M", "valence_spin_splitting_meV": 0, "valence_spin_splitting_coefficient_α_eV_Å": 0.08, "conduction_spin_splitting_meV": 0, "conduction_spin_splitting_coefficient_α_eV_Å": "under 0.05"}, "ground_state": {"method": "r²SCAN", "program": "dft", "energy_above_hull_meV_per_atom": 0, "magnetic_order": "none"}, "notes_on_the_results": {"notes": ["r²SCAN's gap with the coupling, 0.35 eV, is well under HSE06's with spin–orbit coupling, 0.75, which can make the spin splittings many times too large.", "Without the coupling, the valence edge at R has three levels within 37 meV. With it, the second pair of levels there lies 37 meV lower than the first, and the third 121 meV lower. The closest fit to one threefold level has a split-off energy of 99 meV. That doesn't count as a value, since without the coupling another level lies only 33 meV beyond them, and may be among those pairs.", "Without the coupling, the conduction edge isn't a threefold level that lies clear of the other bands, so it gets no split-off energy.", "Spins at the valence edge: the band's two branches lie within 1 meV of each other. Near R they part by 2αk, with a linear coefficient α of 0.08 eV Å along [1 0 0], under 0.05 along [0 1 0], and next to nothing at right angles to both. The spins mix Rashba's pattern with Dresselhaus's. Their component along any one axis makes up at most 89% of their squared length, with each direction of k weighted by its splitting squared. The points that are equivalent to it, or nearly, have other axes, and over them all the share is 50%. Rashba's pattern makes up 19% of the spins' squared length, with the same weights.", "Spins at the conduction edge: the band's two branches lie within 1 meV of each other. Near M they have no splitting that is linear in k, or one with a coefficient under 0.05 eV Å. The fit gives about 0.039, which is too small to be resolved here."]}, "run_times": {"this_property": ["r²SCAN+SOC single point with band energies (8 atoms, 150 k-points, with a search for the band edges over many further k-points): 17 s on 16 vCPUs (Intel Xeon)."]}}